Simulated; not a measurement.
{"formula": "LaIr2", "space_group": "Fd-3m", "property": "relaxed structure and ground state", "method": {"name": "PBE", "program": "dft", "in_general": "The crystal is relaxed with density functional theory in a plane-wave PAW code, using PBE, a GGA functional, with spin. DFT starts from a learned potential's guess (PET-MAD or PET-OMat) where that lies near the starting structure, and from the starting structure too where the guess goes far. A few collinear magnetic orders are tried wherever a moment survives, and the relaxation keeps the starting symmetry unless such an order lowers it. All this is at 0 K, for perfectly ordered crystals, without zero-point energy, spin–orbit coupling, a Hubbard U or long-range dispersion forces."}, "values": {"volume_Å3_per_atom": 19.31, "density_g_per_cm3": 15.0, "formation_energy_eV_per_atom": -0.705, "band_gap_eV": 0.0, "magnetic_order": "none"}, "structure": {"origin_choice": 2, "cell": {"a": 7.738}, "sites": [["La", "8a", 0.125, 0.125, 0.125], ["Ir", "16d", 0.5, 0.5, 0.5]], "relaxed_in": "PBE", "starting_structure": "a measured one from the Crystallography Open Database", "before_relaxation": {"space_group": "Fd-3m", "origin_choice": 2, "cell": {"a": 7.686}, "sites": [["La", "8a", 0.125, 0.125, 0.125], ["Ir", "16d", 0.5, 0.5, 0.5]]}}, "measured": ["Measured at an unlisted temperature: a = 7.686 Å (Compton and Matthias, Acta Crystallographica 12, 651, 1959; COD 2310884). The relaxed volume is 2.0% larger."], "notes_on_the_results": {"notes": ["Relaxed LaIr₂: space group Fd-3m, 6 atoms in the primitive cell, 19.31 Å³ per atom, 15.00 g/cm³", "Neighbours: La has 12 Ir at 3.21 Å and 4 La at 3.35 Å. Ir has 6 Ir at 2.74 Å and 6 La at 3.21 Å [icosahedron].", "Formation energy: −0.705 eV per atom, from double hcp La (space group P6_3/mmc) and fcc Ir (space group Fm-3m).", "Magnetism: no moments. No lower state came from starting with parallel spins.", "Band gap (PBE): none, so it is a metal. The density of states at the Fermi level, averaged over about 0.1 eV, is 0.37 per eV per atom."]}, "run_times": {"this_calculation": ["PBE single point, 5 runs (6 atoms): from 6 s (7×7×7 k-mesh, light settings) to 10 s (9×9×9 k-mesh) on 4 vCPUs (AMD EPYC), summing to 42 s.", "PBE relaxation (6 atoms, 7×7×7 k-mesh, 4 steps): 9 s on 4 vCPUs (AMD EPYC).", "PBE single point with band energies (6 atoms, 7×7×7 k-mesh, bands at 72 k-points): 11 s on 4 vCPUs (AMD EPYC).", "Together these used 4.1 vCPU-minutes."]}}